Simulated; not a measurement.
{"formula": "ZrCoIrAl", "space_group": "F-43m", "property": "altermagnetism and spin splitting", "method": {"name": "r²SCAN", "program": "dft", "known_error": "Its classing of a given order agreed with a second analysis for all 137 antiferromagnets in our tests, so it is as sure as the calculated order and structure."}, "notes": ["The values leave out spin–orbit coupling.", "The remaining notes are on the crystal's structure and ground state.", "r²SCAN can give a metal moments that are too large, or that the real one lacks, and can choose the wrong order."], "values": {"is_altermagnet": false, "largest_spin_moment_within_a_sphere_μB": 1.48}, "structure": {"cell": {"a": 6.231}, "sites": [["Zr", "4a", 0, 0, 0], ["Co", "4c", 0.25, 0.25, 0.25], ["Ir", "4d", 0.75, 0.75, 0.75], ["Al", "4b", 0.5, 0.5, 0.5]], "relaxed_in": "r²SCAN", "starting_structure": "a calculated one from the Open Quantum Materials Database"}, "ground_state": {"method": "r²SCAN", "program": "dft", "energy_above_hull_meV_per_atom": 0, "magnetic_order": "antiferromagnetic"}, "notes_on_the_results": {"notes": ["In the calculated order, spins are opposed in 2/3 of the Co–Co pairs at 4.41 Å and in none at 6.23 Å. The real crystal's pattern can be another.", "It isn't an altermagnet, since a translation takes one spin's atoms to the other's, which makes the two spins' bands the same at every k-point. None of the orders that were searched is one."]}}